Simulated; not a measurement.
{"series": "The residual resistivity of RuAl (CsCl type) with N between the sites", "what_changes": "their number", "about": "These values are gathered from the members' own records, and the series may have further members that aren't given here. A pair of members is compared in the methods that have both. The methods disagree on it if two put it in opposite orders, each by more than any stated margin, and it's otherwise too close to tell if one is within that margin. Signs are counted likewise. A percentage is null where the mean size is within the margin. Agreement between methods doesn't show that they're right.", "quantities": [{"quantity": "the residual resistivity, in µΩ·cm", "methods_and_checks": ["The Kubo–Greenwood formula on plane-wave DFT in VASP, with our own extrapolation from an added scattering rate η to none, in three random supercells of about 200 sites, with their atoms at rest after relaxations by a learned potential and then PBEsol. That potential alone chose the place between the sites. The cells' scatter leaves a value unsure by several per cent or more, in all the methods alike, so close members' order is unsure. We didn't calculate whether a crystal would hold so much disorder. We compared about 680 of our results with about 3 defects for each 100 sites, in PBEsol, with the dilute limit by another method and program, which they needn't match exactly. In hosts with ample carriers, about 530 defects with no spin gave a median of 0.99 times that limit, with four fifths between 0.78 and 1.22 times, and all between 0.3 and 2.5. Another 70 weak scatterers, whose limit is under 5 µΩ·cm, gave 0.8 to 2.3 times, and 34 that were run with spin 0.2 to 1.9. In semimetals and other hosts with few carriers, 46 gave 0.1 to 3.3 times. That leaves out the cases that we call unresolved and ten whose guests lay in another place, and no larger amount was compared. The functionals share these errors, so their spread is no bound on them. This method narrowly passed its lab check on crystals. r²SCAN (or PBEsol, for three with moments) was off by a factor of 1.32 on average, where our limit for passing is 1.35, against the measured residual resistivities of 21 crystals with 2 to 26% of vacancies or solutes. It gave 0.6 to 1.3 times the measured value, but 3.5 times for one nitride whose perfect crystal is unstable. It put in the right order all ten pairs that differ only in amount, and whose measured values differ by over 20%. None had interstitials or exchanged atoms, and none was of NiAl, TiN, Ru, Mo, Rh or Ir."], "members": [{"member": "2.8 for each 100 of all its sites", "r²SCAN": 10.9, "PBEsol": 11.2, "LDA": 11.1}, {"member": "6.1 for each 100 of all its sites", "r²SCAN": 28.1, "PBEsol": 28.6, "LDA": 28.6}, {"member": "11.8 for each 100 of all its sites", "r²SCAN": 91.8, "PBEsol": 90.2, "LDA": 89.9}], "agreement": {"margin": 2.0, "all methods": {"on_each_member's_sign": {"agree": 3, "disagree": 0}, "on_each_pair's_order": {"agree": 3, "disagree": 0}}, "PBEsol against r²SCAN": {"on_each_member's_sign": {"agree": 3, "disagree": 0}, "on_each_pair's_order": {"agree": 3, "disagree": 0}, "mean_difference": -0.267, "mean_absolute_difference_as_percent_of_the_mean_size": 1.8, "mean_absolute_difference_in_changes_between_members_as_percent_of_their_mean_size": 2.6}, "LDA against r²SCAN": {"on_each_member's_sign": {"agree": 3, "disagree": 0}, "on_each_pair's_order": {"agree": 3, "disagree": 0}, "mean_difference": -0.4, "mean_absolute_difference_as_percent_of_the_mean_size": 2.0, "mean_absolute_difference_in_changes_between_members_as_percent_of_their_mean_size": 3.0}}}]}